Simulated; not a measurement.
{"material": "CuSe₂ on 4H-SiC(000-1)", "family": "contacts to silicon carbide", "design": {"semiconductor": "4H-SiC", "face": "(000-1)", "contact": "CuSe2"}, "name": "CuSe₂ on 4H-SiC(000-1)", "semiconductor": "4H-SiC", "semiconductor_face": "(000-1)", "contact": "CuSe2", "contact_structure": "relaxed from COD 4105298", "contact_space_group": "Pnnm", "spin": "none, so any magnetic order is left out", "terminating_element": null, "segregated_element": null, "method": "Periodic cells of alternating semiconductor and contact, each with two interfaces and its own orientation of the contact, which takes the strain. The learned potential PET-MAD chose each cell's endings and arrangement. Our DFT code then relaxed all but the semiconductor's middle in r²SCAN (PAW, 480 eV). A barrier joins r²SCAN's Fermi level to the bulk's HSE06 band edges through the electrostatic potential in that middle, with spin–orbit coupling in the valence edge. It is the named face's, and the interface energy is the mean of that face's and the opposite one's. The interface energy is against the bulk semiconductor and the strained contact, whose strain energy is the learned potential's, at the chemical potentials given, which are in the middle of any range that is left free, and against the pure element for any added atoms. That with no reservoir has each cell at the potentials that favour it least, of those that the two crystals allow. A relaxation has settled once its forces are under 0.12 eV/Å and the next step promises under 0.03 eV, or once they are under 0.35 eV/Å and two steps have gained under 0.03 eV.", "check_against_measurements": {"summary": "This method failed its comparison with measurements on such contacts. Against 8 published barriers of cleanly laid or reacted contacts on bare 6H-SiC, it was 0.39 eV off (root mean square), and 0.18 eV too high on average. Seven more, on oxygen-covered 3C-SiC, were 0.71 eV too low. Over all 15, the difference between two contacts was 0.51 eV off, which is worse than the 0.41 eV of predicting none, and had the right sign in only 12 of 23 pairs that differ by 0.2 eV or more. Most compounds, and interface energies, are unchecked. The calculated gaps are 0.11 to 0.14 eV under the measured ones in Hara's thesis (Kyoto University). So these values are this method's, and aren't known to be a real contact's.", "properties": {}}, "notes": ["on this polar face the barrier is rough, as the potential's slope in the semiconductor's middle is followed in a straight line to the face", "every interface is clean and at 0 K; the search lets the outer 3 to 4 Å of each crystal mix, which for a reactive metal can take up most or all of the contact, as that may be only 11 Å thick", "the search is short and can miss the lowest arrangement, and the barriers have no image lowering or band bending", "the k-mesh is shifted to leave out the zone's centre, so states at a band's very edge aren't sampled; a negative barrier means that the Fermi level lies in the band, and its size is rough", "VASP supplied the band edges' small steps from the k-mesh to the true extrema, and the spin–orbit shift", "the search could add or remove outer atoms, so the element that meets the contact needn't be the one that usually ends this face"], "electron_barrier_eV": 2.01, "hole_barrier_eV": 1.13, "hse06_band_gap_eV": 3.14, "interface_energy_J_per_m2": 1.06, "interface_energy_with_no_reservoir_J_per_m2": 1.4, "values_are": "means over the cells", "cells_without_a_result": 0, "barrier_standard_error_eV": 0.19, "barrier_standard_error_is": "from the 0.27 eV by which such a contact's cells usually scatter", "chemical_potentials_against_the_elements_eV": {"Si": -0.36, "C": -0.36, "Cu": -0.2, "Se": -0.1}, "cells": [{"contact_face": "(001)", "contact_strains_percent": [6.0, -0.7], "area_angstrom2": 32.8, "formula": "C32Cu8Se16Si36", "electron_barrier_eV": 1.83, "hole_barrier_eV": 1.31, "interface_energy_J_per_m2": 0.98, "rough_electron_barrier_at_the_opposite_face_eV": 1.58, "k_mesh": [6, 4, 1], "largest_force_eV_per_angstrom": 0.063, "relaxation_settled": true, "thickest_mixed_layer_angstrom": 0.0, "contact_atoms": 24, "contact_atoms_over_3.6_angstrom_from_the_semiconductors": 16, "structure_from_the_learned_potential": {"lattice_angstrom": [[4.614, 2.664, 0.0], [-3.076, 5.327, 0.0], [2.424, -0.693, 38.301]], "species": ["Cu", "Se", "Se", "Cu", "Se", "Se", "Si", "Si", "Si", "Si", "Si", "C", "C", "C", "C", "Si", "Si", "Si", "Si", "C", "C", "C", "C", "Si", "Si", "Si", "Si", "C", "C", "C", "C", "Si", "Si", "Si", "Si", "C", "C", "C", "C", "Si", "Si", "Si", "Si", "C", "C", "C", "C", "Si", "Si", "Si", "Si", "C", "C", "C", "C", "Si", "Si", "Si", "Si", "C", "C", "C", "C", "Si", "Si", "Si", "Si", "C", "C", "C", "C", "Si", "Si", "Si", "Cu", "Se", "Se", "Se", "Se", "Cu", "Se", "Se", "Cu", "Se", "Cu", "Se", "Se", "Se", "Cu", "Se", "Cu", "Se"], "cartesian_positions_angstrom": [[0.03, 2.42, -15.477], [-0.246, 4.849, -15.083], [-2.65, 5.39, -14.798], [0.309, 5.233, -12.721], [2.69, 5.47, -12.682], [1.603, 2.421, -12.644], [-1.99, 5.365, -12.53], [-0.018, 5.323, -10.41], [-3.035, 5.335, -10.395], [3.038, 5.337, -10.388], [1.549, 2.639, -10.375], [3.088, 3.556, -9.81], [-0.008, 3.538, -9.803], [1.521, 6.229, -9.76], [-1.522, 6.221, -9.713], [-0.004, 3.551, -7.884], [3.082, 3.555, -7.882], [1.532, 6.224, -7.867], [-1.532, 6.216, -7.844], [1.537, 4.439, -7.272], [-0.002, 1.78, -7.254], [-1.535, 4.436, -7.249], [3.078, 1.787, -7.245], [0.002, 7.109, -5.348], [-0.002, 1.779, -5.351], [1.538, 4.44, -5.359], [-1.536, 4.439, -5.349], [1.538, 6.215, -4.725], [1.538, 0.89, -4.726], [3.075, 3.556, -4.723], [0.002, 3.553, -4.724], [1.538, 6.215, -2.832], [1.538, 0.888, -2.832], [3.076, 3.552, -2.832], [0.0, 3.552, -2.832], [3.076, 5.327, -2.209], [0.0, 5.327, -2.209], [0.0, 0.0, -2.209], [1.538, 2.664, -2.209], [3.076, 5.327, -0.315], [0.0, 5.327, -0.315], [0.0, 0.0, -0.315], [1.538, 2.664, -0.315], [1.538, 6.215, 0.315], [1.538, 0.888, 0.315], [3.076, 3.552, 0.315], [0.0, 3.552, 0.315], [1.538, 6.215, 2.203], [1.538, 0.888, 2.203], [3.076, 3.552, 2.203], [0.0, 3.552, 2.203], [0.0, 7.103, 2.826], [0.0, 1.776, 2.826], [1.538, 4.44, 2.826], [-1.538, 4.44, 2.826], [0.007, 7.101, 4.73], [-0.004, 1.777, 4.719], [1.54, 4.44, 4.725], [-1.545, 4.436, 4.718], [1.545, 6.202, 5.377], [1.536, 0.885, 5.332], [3.075, 3.557, 5.355], [-0.008, 3.558, 5.352], [-1.572, 6.189, 7.215], [0.005, 3.567, 7.236], [3.105, 3.53, 7.254], [1.551, 6.23, 7.295], [1.538, 2.668, 7.797], [1.53, 7.984, 7.857], [-0.013, 5.328, 7.872], [-1.508, 2.651, 7.927], [1.374, 2.288, 9.614], [-0.137, 5.869, 9.681], [-1.001, 2.51, 9.748], [1.423, 7.707, 9.849], [2.506, 3.7, 11.109], [-1.261, 4.382, 11.112], [0.275, 1.319, 13.97], [1.123, 7.062, 13.999], [-1.6, 2.874, 14.483], [1.871, 3.964, 15.835], [-0.44, 4.422, 15.867], [2.241, 1.533, 15.603], [0.422, 1.309, 17.637], [-1.544, 2.918, 17.696], [1.073, 7.133, 17.629], [1.964, 4.066, 19.447], [-0.375, 4.423, 19.586], [2.36, 1.59, 19.497], [0.527, 1.43, 21.344], [-1.55, 2.812, 21.235], [1.259, 7.184, 21.316]]}, "structure_relaxed_in_r2scan": {"lattice_angstrom": [[4.614, 2.664, 0.0], [-3.076, 5.327, 0.0], [2.456, -0.743, 38.311]], "species": ["Cu", "Se", "Se", "Cu", "Se", "Se", "Si", "Si", "Si", "Si", "Si", "C", "C", "C", "C", "Si", "Si", "Si", "Si", "C", "C", "C", "C", "Si", "Si", "Si", "Si", "C", "C", "C", "C", "Si", "Si", "Si", "Si", "C", "C", "C", "C", "Si", "Si", "Si", "Si", "C", "C", "C", "C", "Si", "Si", "Si", "Si", "C", "C", "C", "C", "Si", "Si", "Si", "Si", "C", "C", "C", "C", "Si", "Si", "Si", "Si", "C", "C", "C", "C", "Si", "Si", "Si", "Cu", "Se", "Se", "Se", "Se", "Cu", "Se", "Se", "Cu", "Se", "Cu", "Se", "Se", "Se", "Cu", "Se", "Cu", "Se"], "cartesian_positions_angstrom": [[0.008, 2.433, -15.389], [-0.304, 4.886, -15.073], [-2.703, 5.379, -14.807], [0.285, 5.212, -12.72], [2.664, 5.46, -12.694], [1.632, 2.415, -12.675], [-1.998, 5.328, -12.527], [0.0, 5.32, -10.429], [-3.034, 5.333, -10.392], [3.044, 5.334, -10.388], [1.55, 2.637, -10.392], [3.084, 3.554, -9.811], [-0.002, 3.531, -9.799], [1.53, 6.225, -9.75], [-1.514, 6.22, -9.718], [-0.001, 3.547, -7.889], [3.084, 3.554, -7.887], [1.535, 6.223, -7.87], [-1.527, 6.218, -7.856], [1.538, 4.437, -7.264], [-0.0, 1.775, -7.249], [-1.533, 4.437, -7.248], [3.08, 1.785, -7.24], [0.003, 7.108, -5.35], [-0.001, 1.776, -5.354], [1.538, 4.438, -5.36], [-1.534, 4.438, -5.354], [1.54, 6.215, -4.724], [1.54, 0.889, -4.723], [3.076, 3.554, -4.721], [0.003, 3.552, -4.722], [1.538, 6.215, -2.832], [1.538, 0.888, -2.832], [3.076, 3.552, -2.832], [0.0, 3.552, -2.832], [3.076, 5.327, -2.209], [0.0, 5.327, -2.209], [0.0, 0.0, -2.209], [1.538, 2.664, -2.209], [3.076, 5.327, -0.315], [0.0, 5.327, -0.315], [0.0, 0.0, -0.315], [1.538, 2.664, -0.315], [1.538, 6.215, 0.315], [1.538, 0.888, 0.315], [3.076, 3.552, 0.315], [0.0, 3.552, 0.315], [1.538, 6.215, 2.203], [1.538, 0.888, 2.203], [3.076, 3.552, 2.203], [0.0, 3.552, 2.203], [0.0, 7.103, 2.826], [0.0, 1.776, 2.826], [1.538, 4.44, 2.826], [-1.538, 4.44, 2.826], [0.007, 7.102, 4.729], [-0.004, 1.779, 4.719], [1.538, 4.439, 4.725], [-1.545, 4.437, 4.718], [1.546, 6.203, 5.374], [1.537, 0.887, 5.33], [3.076, 3.558, 5.355], [-0.008, 3.56, 5.353], [-1.565, 6.198, 7.206], [0.002, 3.569, 7.238], [3.102, 3.531, 7.252], [1.552, 6.224, 7.289], [1.538, 2.672, 7.801], [1.539, 7.984, 7.841], [-0.012, 5.335, 7.876], [-1.508, 2.65, 7.928], [1.358, 2.308, 9.62], [-0.15, 5.883, 9.678], [-1.015, 2.523, 9.746], [1.5, 7.687, 9.822], [2.509, 3.704, 11.114], [-1.246, 4.397, 11.134], [0.283, 1.318, 13.932], [1.12, 7.062, 13.966], [-1.6, 2.873, 14.412], [1.872, 3.976, 15.79], [-0.451, 4.406, 15.837], [2.237, 1.535, 15.666], [0.423, 1.314, 17.665], [-1.532, 2.928, 17.669], [1.058, 7.122, 17.658], [1.962, 4.087, 19.456], [-0.391, 4.407, 19.616], [2.355, 1.597, 19.561], [0.535, 1.425, 21.383], [-1.54, 2.819, 21.28], [1.236, 7.191, 21.339]]}}, {"contact_face": "(100)", "contact_strains_percent": [-0.7, -5.8], "area_angstrom2": 65.5, "formula": "C64Cu15Se36Si70", "electron_barrier_eV": 2.18, "hole_barrier_eV": 0.95, "interface_energy_J_per_m2": 1.14, "rough_electron_barrier_at_the_opposite_face_eV": 0.26, "k_mesh": [4, 4, 1], "largest_force_eV_per_angstrom": 0.111, "relaxation_settled": true, "thickest_mixed_layer_angstrom": 0.1, "contact_atoms": 51, "contact_atoms_over_3.6_angstrom_from_the_semiconductors": 36, "structure_from_the_learned_potential": {"lattice_angstrom": [[6.152, 0.0, 0.0], [0.0, 10.655, 0.0], [-0.313, 1.528, 38.009]], "species": ["Se", "Se", "Cu", "Cu", "Cu", "Se", "Si", "Se", "Se", "Se", "Se", "Se", "Se", "Se", "Si", "Si", "Si", "Si", "Si", "Si", "Si", "Si", "C", "C", "C", "C", "C", "C", "C", "C", "Si", "Si", "Si", "Si", "Si", "Si", "Si", "Si", "C", "C", "C", "C", "C", "C", "C", "C", "Si", "Si", "Si", "Si", "Si", "Si", "Si", "Si", "C", "C", "C", "C", "C", "C", "C", "C", "Si", "Si", "Si", "Si", "Si", "Si", "Si", "Si", "C", "C", "C", "C", "C", "C", "C", "C", "Si", "Si", "Si", "Si", "Si", "Si", "Si", "Si", "C", "C", "C", "C", "C", "C", "C", "C", "Si", "Si", "Si", "Si", "Si", "Si", "Si", "Si", "C", "C", "C", "C", "C", "C", "C", "C", "Si", "Si", "Si", "Si", "Si", "Si", "Si", "Si", "C", "C", "C", "C", "C", "C", "C", "C", "Si", "Si", "Si", "Si", "Si", "Si", "Si", "Si", "C", "C", "C", "C", "C", "C", "C", "C", "Si", "Si", "Si", "Si", "Se", "Si", "Se", "Se", "Se", "Se", "Se", "Se", "Se", "Cu", "Cu", "Cu", "Se", "Se", "Se", "Cu", "Cu", "Cu", "Se", "Se", "Se", "Se", "Se", "Se", "Cu", "Cu", "Cu", "Se", "Se", "Se", "Se", "Se", "Se", "Cu", "Cu", "Cu", "Se", "Se", "Se"], "cartesian_positions_angstrom": [[3.412, 1.894, -15.834], [3.439, 8.999, -15.838], [1.182, 8.954, -15.818], [1.155, 1.952, -15.753], [0.897, 5.463, -15.206], [3.172, 5.344, -14.788], [3.225, 4.51, -12.711], [5.893, 5.533, -12.676], [1.7, 8.563, -12.684], [1.317, 3.166, -12.657], [6.111, 10.357, -12.678], [3.144, 0.334, -12.68], [4.418, 7.584, -12.623], [4.523, 2.474, -12.623], [3.11, 5.289, -10.45], [-0.0, 10.631, -10.391], [4.613, 7.961, -10.378], [1.505, 2.699, -10.372], [1.561, 8.039, -10.386], [3.089, 0.038, -10.372], [6.138, 5.354, -10.361], [4.601, 2.655, -10.303], [1.565, 6.228, -9.862], [1.525, 0.904, -9.805], [3.099, 8.906, -9.779], [0.002, 8.863, -9.776], [6.129, 3.576, -9.759], [4.604, 6.199, -9.747], [3.057, 3.536, -9.744], [4.633, 0.88, -9.754], [1.55, 6.222, -7.897], [1.534, 0.896, -7.874], [3.085, 8.891, -7.866], [0.004, 8.873, -7.867], [4.608, 6.207, -7.856], [3.068, 3.55, -7.848], [6.142, 3.564, -7.847], [4.622, 0.883, -7.847], [0.007, 7.096, -7.273], [1.539, 9.773, -7.27], [3.075, 7.112, -7.268], [1.534, 4.452, -7.265], [3.075, 1.77, -7.257], [0.003, 1.783, -7.256], [4.623, 9.765, -7.252], [4.604, 4.438, -7.241], [3.074, 7.107, -5.354], [4.617, 9.766, -5.346], [3.075, 1.775, -5.347], [4.611, 4.441, -5.341], [0.004, 7.102, -5.356], [1.538, 9.77, -5.354], [0.002, 1.779, -5.346], [1.536, 4.447, -5.35], [4.613, 6.219, -4.731], [0.003, 8.877, -4.731], [4.614, 0.889, -4.728], [0.001, 3.554, -4.727], [1.54, 6.219, -4.728], [3.076, 8.882, -4.73], [1.538, 0.888, -4.728], [3.072, 3.552, -4.728], [4.614, 6.215, -2.832], [0.0, 8.879, -2.832], [4.614, 0.888, -2.832], [0.0, 3.552, -2.832], [1.538, 6.215, -2.832], [3.076, 8.879, -2.832], [1.538, 0.888, -2.832], [3.076, 3.552, -2.832], [6.152, 5.327, -2.209], [1.538, 7.991, -2.209], [0.0, 0.0, -2.209], [1.538, 2.664, -2.209], [3.076, 5.327, -2.209], [4.614, 7.991, -2.209], [3.076, 10.655, -2.209], [4.614, 2.664, -2.209], [6.152, 5.327, -0.315], [1.538, 7.991, -0.315], [0.0, 0.0, -0.315], [1.538, 2.664, -0.315], [3.076, 5.327, -0.315], [4.614, 7.991, -0.315], [3.076, 10.655, -0.315], [4.614, 2.664, -0.315], [4.614, 6.215, 0.315], [0.0, 8.879, 0.315], [4.614, 0.888, 0.315], [0.0, 3.552, 0.315], [1.538, 6.215, 0.315], [3.076, 8.879, 0.315], [1.538, 0.888, 0.315], [3.076, 3.552, 0.315], [4.614, 6.215, 2.203], [0.0, 8.879, 2.203], [4.614, 0.888, 2.203], [0.0, 3.552, 2.203], [1.538, 6.215, 2.203], [3.076, 8.879, 2.203], [1.538, 0.888, 2.203], [3.076, 3.552, 2.203], [3.076, 7.103, 2.826], [4.614, 9.767, 2.826], [3.076, 1.776, 2.826], [4.614, 4.44, 2.826], [0.0, 7.103, 2.826], [1.538, 9.767, 2.826], [0.0, 1.776, 2.826], [1.538, 4.44, 2.826], [3.068, 7.101, 4.715], [4.617, 9.773, 4.712], [3.062, 1.773, 4.731], [4.61, 4.43, 4.727], [0.004, 7.105, 4.718], [1.541, 9.783, 4.72], [0.014, 1.774, 4.732], [1.538, 4.427, 4.749], [4.612, 6.224, 5.335], [0.008, 8.871, 5.346], [4.617, 0.895, 5.32], [-0.015, 3.555, 5.367], [1.532, 6.219, 5.396], [3.077, 8.867, 5.31], [1.535, 0.879, 5.366], [3.086, 3.552, 5.372], [4.6, 6.251, 7.197], [3.086, 8.937, 7.183], [4.572, 0.856, 7.204], [0.009, 8.892, 7.228], [1.52, 6.234, 7.303], [0.025, 3.499, 7.281], [3.04, 3.498, 7.308], [1.577, 0.896, 7.359], [1.53, 2.657, 7.794], [3.104, 10.626, 7.805], [3.086, 5.331, 7.82], [6.131, 10.642, 7.821], [4.612, 8.01, 7.842], [6.104, 5.331, 7.879], [1.564, 8.034, 7.897], [4.61, 2.632, 7.925], [5.609, 10.602, 9.607], [5.659, 5.286, 9.669], [4.388, 8.541, 9.645], [1.962, 8.34, 9.725], [3.327, 5.365, 9.787], [4.808, 2.146, 9.741], [0.28, 3.498, 10.803], [0.109, 7.181, 10.831], [1.305, 10.239, 10.939], [3.084, 2.323, 11.238], [4.172, 8.785, 13.152], [4.422, 1.61, 13.082], [4.145, 5.232, 13.224], [6.003, 10.363, 13.182], [5.861, 3.537, 13.382], [5.692, 6.996, 13.6], [1.132, 1.647, 14.283], [1.059, 5.256, 14.469], [1.104, 8.687, 14.498], [3.438, 1.656, 15.359], [3.478, 5.272, 15.5], [3.51, 8.73, 15.459], [5.819, 1.626, 16.142], [5.824, 5.215, 16.414], [5.833, 8.74, 16.4], [2.761, 3.423, 16.912], [2.76, 7.002, 17.052], [2.768, 10.545, 16.911], [0.43, 3.404, 17.875], [0.382, 6.977, 18.017], [0.442, 10.546, 17.884], [4.217, 3.373, 18.756], [4.119, 6.981, 19.001], [4.227, 10.598, 18.753], [1.148, 1.658, 19.439], [1.115, 5.277, 19.672], [1.122, 8.669, 19.675], [3.468, 1.648, 20.483], [3.441, 5.083, 20.44], [3.462, 8.899, 20.406], [5.875, 1.66, 21.347], [5.73, 5.278, 21.5], [5.731, 8.684, 21.51]]}, "structure_relaxed_in_r2scan": {"lattice_angstrom": [[6.152, 0.0, 0.0], [0.0, 10.655, 0.0], [-0.248, 1.577, 38.168]], "species": ["Se", "Se", "Cu", "Cu", "Cu", "Se", "Si", "Se", "Se", "Se", "Se", "Se", "Se", "Se", "Si", "Si", "Si", "Si", "Si", "Si", "Si", "Si", "C", "C", "C", "C", "C", "C", "C", "C", "Si", "Si", "Si", "Si", "Si", "Si", "Si", "Si", "C", "C", "C", "C", "C", "C", "C", "C", "Si", "Si", "Si", "Si", "Si", "Si", "Si", "Si", "C", "C", "C", "C", "C", "C", "C", "C", "Si", "Si", "Si", "Si", "Si", "Si", "Si", "Si", "C", "C", "C", "C", "C", "C", "C", "C", "Si", "Si", "Si", "Si", "Si", "Si", "Si", "Si", "C", "C", "C", "C", "C", "C", "C", "C", "Si", "Si", "Si", "Si", "Si", "Si", "Si", "Si", "C", "C", "C", "C", "C", "C", "C", "C", "Si", "Si", "Si", "Si", "Si", "Si", "Si", "Si", "C", "C", "C", "C", "C", "C", "C", "C", "Si", "Si", "Si", "Si", "Si", "Si", "Si", "Si", "C", "C", "C", "C", "C", "C", "C", "C", "Si", "Si", "Si", "Si", "Se", "Si", "Se", "Se", "Se", "Se", "Se", "Se", "Se", "Cu", "Cu", "Cu", "Se", "Se", "Se", "Cu", "Cu", "Cu", "Se", "Se", "Se", "Se", "Se", "Se", "Cu", "Cu", "Cu", "Se", "Se", "Se", "Se", "Se", "Se", "Cu", "Cu", "Cu", "Se", "Se", "Se"], "cartesian_positions_angstrom": [[3.347, 1.81, -15.904], [3.356, 8.988, -15.892], [1.105, 8.891, -15.983], [1.093, 1.894, -15.959], [0.982, 5.404, -15.448], [3.2, 5.347, -14.814], [3.207, 4.508, -12.747], [5.889, 5.498, -12.675], [1.668, 8.603, -12.693], [1.323, 3.129, -12.665], [6.059, 10.328, -12.672], [3.153, 0.39, -12.69], [4.434, 7.537, -12.626], [4.53, 2.487, -12.656], [3.109, 5.3, -10.464], [-0.001, 10.63, -10.394], [4.624, 7.961, -10.38], [1.512, 2.698, -10.376], [1.558, 8.046, -10.405], [3.091, 0.043, -10.391], [6.135, 5.355, -10.365], [4.605, 2.657, -10.318], [1.561, 6.231, -9.855], [1.526, 0.903, -9.797], [3.105, 8.908, -9.784], [0.008, 8.869, -9.757], [6.132, 3.577, -9.754], [4.607, 6.204, -9.736], [3.063, 3.543, -9.746], [4.633, 0.888, -9.751], [1.55, 6.226, -7.905], [1.535, 0.897, -7.879], [3.09, 8.894, -7.878], [0.007, 8.873, -7.868], [4.609, 6.209, -7.859], [3.07, 3.554, -7.858], [6.141, 3.566, -7.851], [4.622, 0.887, -7.854], [0.007, 7.098, -7.262], [1.544, 9.775, -7.265], [3.076, 7.116, -7.264], [1.535, 4.455, -7.263], [3.076, 1.776, -7.254], [0.003, 1.786, -7.25], [4.625, 9.77, -7.248], [4.604, 4.441, -7.236], [3.075, 7.109, -5.356], [4.618, 9.768, -5.348], [3.075, 1.776, -5.35], [4.611, 4.441, -5.342], [0.005, 7.102, -5.356], [1.541, 9.772, -5.356], [0.003, 1.78, -5.347], [1.538, 4.449, -5.352], [4.613, 6.219, -4.732], [0.004, 8.879, -4.732], [4.615, 0.89, -4.729], [0.002, 3.554, -4.729], [1.541, 6.219, -4.729], [3.077, 8.882, -4.731], [1.539, 0.889, -4.728], [3.072, 3.552, -4.729], [4.614, 6.215, -2.832], [0.0, 8.879, -2.832], [4.614, 0.888, -2.832], [0.0, 3.552, -2.832], [1.538, 6.215, -2.832], [3.076, 8.879, -2.832], [1.538, 0.888, -2.832], [3.076, 3.552, -2.832], [6.152, 5.327, -2.209], [1.538, 7.991, -2.209], [0.0, 0.0, -2.209], [1.538, 2.664, -2.209], [3.076, 5.327, -2.209], [4.614, 7.991, -2.209], [3.076, 10.655, -2.209], [4.614, 2.664, -2.209], [6.152, 5.327, -0.315], [1.538, 7.991, -0.315], [0.0, 0.0, -0.315], [1.538, 2.664, -0.315], [3.076, 5.327, -0.315], [4.614, 7.991, -0.315], [3.076, 10.655, -0.315], [4.614, 2.664, -0.315], [4.614, 6.215, 0.315], [0.0, 8.879, 0.315], [4.614, 0.888, 0.315], [0.0, 3.552, 0.315], [1.538, 6.215, 0.315], [3.076, 8.879, 0.315], [1.538, 0.888, 0.315], [3.076, 3.552, 0.315], [4.614, 6.215, 2.203], [0.0, 8.879, 2.203], [4.614, 0.888, 2.203], [0.0, 3.552, 2.203], [1.538, 6.215, 2.203], [3.076, 8.879, 2.203], [1.538, 0.888, 2.203], [3.076, 3.552, 2.203], [3.076, 7.103, 2.826], [4.614, 9.767, 2.826], [3.076, 1.776, 2.826], [4.614, 4.44, 2.826], [0.0, 7.103, 2.826], [1.538, 9.767, 2.826], [0.0, 1.776, 2.826], [1.538, 4.44, 2.826], [3.07, 7.083, 4.708], [4.616, 9.769, 4.704], [3.072, 1.779, 4.74], [4.619, 4.434, 4.742], [0.006, 7.103, 4.725], [1.526, 9.782, 4.703], [0.023, 1.773, 4.748], [1.546, 4.426, 4.754], [4.618, 6.228, 5.348], [0.002, 8.879, 5.331], [4.619, 0.887, 5.334], [-0.004, 3.552, 5.377], [1.536, 6.209, 5.385], [3.057, 8.865, 5.241], [1.558, 0.866, 5.388], [3.096, 3.552, 5.38], [4.597, 6.28, 7.239], [3.036, 8.875, 7.065], [4.615, 0.852, 7.212], [-0.021, 8.894, 7.22], [1.524, 6.219, 7.302], [0.051, 3.499, 7.303], [3.059, 3.505, 7.323], [1.596, 0.887, 7.368], [1.563, 2.641, 7.841], [3.148, 10.53, 7.865], [3.101, 5.336, 7.838], [6.162, 10.644, 7.843], [4.56, 8.076, 7.803], [6.116, 5.34, 7.894], [1.523, 8.017, 7.86], [4.629, 2.623, 7.922], [5.707, 10.697, 9.67], [5.723, 5.376, 9.701], [3.971, 9.194, 9.29], [1.866, 8.278, 9.708], [3.381, 5.45, 9.811], [4.844, 2.218, 9.755], [0.279, 3.53, 10.808], [0.428, 7.036, 11.004], [1.25, 10.202, 11.043], [3.077, 2.285, 11.205], [4.194, 8.737, 13.21], [4.392, 1.602, 13.072], [4.19, 5.265, 13.262], [5.96, 10.373, 13.21], [5.863, 3.528, 13.349], [5.759, 6.998, 13.644], [1.075, 1.645, 14.29], [1.047, 5.227, 14.519], [1.089, 8.728, 14.544], [3.402, 1.627, 15.339], [3.434, 5.268, 15.53], [3.47, 8.695, 15.497], [5.784, 1.625, 16.179], [5.819, 5.192, 16.505], [5.834, 8.756, 16.491], [2.742, 3.407, 16.908], [2.751, 6.995, 17.108], [2.754, 10.527, 16.929], [0.426, 3.418, 17.96], [0.347, 6.97, 18.068], [0.437, 10.529, 17.97], [4.179, 3.374, 18.785], [4.082, 6.983, 19.072], [4.193, 10.582, 18.798], [1.151, 1.65, 19.448], [1.087, 5.259, 19.713], [1.076, 8.682, 19.713], [3.447, 1.643, 20.546], [3.448, 5.039, 20.46], [3.431, 8.932, 20.459], [5.852, 1.647, 21.355], [5.719, 5.278, 21.576], [5.707, 8.669, 21.585]]}}], "notes_on_the_results": {"notes": ["the search could add or remove atoms at the chemical potentials given, as if from a reservoir, and the interface energy includes what that gained; had the two crystals been their only source, with pure elements left over, the same cells would give 1.40 J/m², or less if those elements reacted in turn"]}, "run_times": ["structure search with the learned potential PET-MAD, 2 runs (92 to 185 atoms): 728 to 1,089 s each on 16 vCPUs (AMD EPYC).", "r²SCAN relaxation in our DFT code, 2 runs (92 to 185 atoms): 99 to 266 s each on 16 vCPUs (AMD EPYC).", "r²SCAN single point in our DFT code (92 atoms): 167 s on 16 vCPUs (AMD EPYC).", "r²SCAN single point in our DFT code (185 atoms): 378 s on 16 vCPUs (Intel Xeon)."]}